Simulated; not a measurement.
{"material": "amorphous Al₆₉Hf₃₁ oxynitride with 6% N", "family": "amorphous high-κ oxides", "design": {"base": "Al", "second": "Hf", "second_percent": 31, "third": null, "third_percent": 0, "fourth": null, "fourth_percent": 0, "nitrogen": 6}, "nominal_atomic_percent": {"Al": 26.47, "Hf": 11.89, "N": 3.7, "O": 57.94}, "method": "One cell of this glass, which learned potentials quenched from the melt and DFT then relaxed. One cell's values scatter about the glass's. Springs kept the hot anions from pairing. So fast a quench leaves more disorder than a real glass has, and the composition may really crystallise or unmix. VASP then calculated the cells in r²SCAN+rVV10 at one k-point, without spin. A cell counts as relaxed if no force is over 0.15 eV/Å. A learned potential proposes how the ions follow a strain or a field, and directions in which it slides are pinned. That can leave one cell's modulus a fifth too high. The moduli are Voigt's averages, an upper bound. Neighbours are counted within 1.32 times the cation's usual distance to its three nearest anions, and their means are over the cations. The mean bond length averages each kind of bond's median. The formation energy is from the elements' crystals and molecules, whose runs had their own cutoff and k-meshes, with no correction. The electrons' responses are plain r²SCAN's. The spectrum is of independent electrons on a finer mesh, with the empty bands raised by HSE06's shift. Tauc's line is fitted where α is 30,000 to 200,000 per cm, and no gap is given where it ends well below the cells' lowest transitions. The index is at 633 nm, from ε∞ in a finite field, with that spectrum's dispersion.", "check_against_measurements": {"summary": "Against measurements on dense films and bulk glasses of oxides and oxynitrides, this method's mean error, and its root-mean-square error in a change, were: density 1% low and 5% (45 cases); Young's modulus 18% low and 21% (29 cases); index 1% high and 3% (34 cases); dielectric constant κ 3% low and 37% (76 cases); Tauc gap 13% low and 23% (31 cases, and 1 with no value). Over amorphous materials of all sorts, they were 1% high and 2% for 50 bond lengths, and 1% high and 13% for 53 coordination numbers. No formation energy or thermal conductivity was compared.", "properties": {"density": {"bar": "met", "least_change_taken_as_resolved": "12%"}, "Young's modulus": {"bar": "missed, with an error in a change of 21% (23% among films), against a bar of 11% and 64% for predicting no change", "least_change_taken_as_resolved": "26%"}, "refractive index": {"bar": "missed, with an error in a change of 4.1% among films, against a bar of 3.5% and 19% for predicting no change", "least_change_taken_as_resolved": "7%"}, "dielectric constant κ": {"bar": "missed, with an error in a change of 37% (45% among films), against a bar of 15% and 90% for predicting no change", "least_change_taken_as_resolved": "57%"}, "Tauc gap": {"bar": "missed, with an error in a change of 23%, against a bar of 9% and 39% for predicting no change", "least_change_taken_as_resolved": "26%"}, "mean bond length": {"bar": "missed, with an error in a change of 2.7% among films, against a bar of 2% and 22% for predicting no change", "least_change_taken_as_resolved": "4%"}, "mean coordination number": {"bar": "missed, with an error in a change of 13% (15% among films), against a bar of 10% and 69% for predicting no change", "least_change_taken_as_resolved": "17%"}}}, "atoms_in_the_cell": {"Al": 26, "Hf": 12, "N": 4, "O": 57}, "density_g_per_cm3": 5.63, "youngs_modulus_gpa": 155.347, "mean_coordination": 4.974, "mean_bond_length_angstrom": 1.931, "formation_energy_ev_per_atom": -3.24, "static_dielectric_constant": 12.271, "refractive_index": 1.866, "tauc_gap_ev": 5.204, "bulk_modulus_gpa": 123.708, "shear_modulus_gpa": 60.179, "electronic_dielectric_constant": 3.401, "hse06_gap_between_levels_at_gamma_ev": 4.789, "failures": [], "structure_from_the_learned_potential": {"cubic_cell_side_angstrom": 10.395, "positions_angstrom": {"Al": [[6.027, 9.512, 0.381], [1.973, 10.07, 2.085], [7.291, 2.157, 1.894], [5.22, 5.481, 7.556], [3.158, 8.363, 7.586], [8.403, 9.16, 8.857], [5.809, 8.451, 8.077], [4.042, 6.845, 10.059], [8.92, 0.981, 6.979], [4.546, 2.743, 6.977], [3.755, 1.477, 0.827], [9.327, 6.483, 3.008], [1.624, 3.021, 9.734], [0.087, 8.604, 6.957], [9.857, 3.141, 8.234], [3.996, 7.856, 2.594], [4.877, 8.545, 5.228], [7.697, 9.623, 5.552], [9.27, 4.332, 5.298], [4.042, 0.815, 8.707], [6.215, 10.132, 3.085], [0.944, 6.575, 4.977], [6.924, 2.366, 4.9], [2.002, 9.423, 4.813], [7.042, 6.85, 1.154], [6.924, 1.651, 9.141]], "Hf": [[1.644, 2.253, 6.181], [6.208, 5.45, 3.704], [0.514, 2.192, 3.063], [9.011, 3.902, 0.666], [4.218, 2.425, 3.592], [5.791, 4.272, 0.512], [9.0, 9.508, 1.826], [1.307, 5.679, 8.441], [1.148, 8.48, 9.801], [3.576, 5.335, 5.098], [1.595, 5.542, 1.565], [8.346, 5.864, 8.403]], "N": [[2.622, 7.183, 8.9], [4.668, 7.063, 4.097], [8.947, 9.569, 7.039], [7.247, 2.775, 0.129]], "O": [[5.577, 5.348, 5.63], [3.898, 4.358, 7.075], [3.205, 6.894, 1.286], [2.826, 1.778, 9.779], [7.629, 6.67, 2.865], [1.333, 3.565, 7.994], [7.492, 7.7, 8.432], [1.483, 3.439, 1.951], [8.26, 2.121, 8.112], [6.999, 10.21, 9.182], [10.195, 7.109, 7.927], [4.729, 7.194, 7.333], [1.94, 5.966, 3.658], [6.316, 8.856, 6.288], [9.797, 4.77, 9.34], [9.923, 5.184, 2.006], [9.988, 7.997, 2.519], [7.675, 3.927, 4.735], [7.804, 9.497, 3.761], [0.321, 0.259, 2.287], [3.206, 8.744, 5.857], [0.068, 3.12, 4.802], [2.279, 9.612, 0.478], [1.464, 9.248, 7.845], [7.193, 0.331, 1.565], [7.852, 1.068, 5.589], [5.03, 10.094, 4.355], [0.656, 8.313, 5.297], [9.088, 2.387, 2.242], [5.563, 6.025, 1.578], [0.05, 1.687, 7.184], [5.276, 2.464, 5.437], [4.602, 2.867, 1.446], [7.699, 5.588, 0.06], [7.58, 8.435, 0.769], [5.247, 9.034, 1.98], [4.34, 9.608, 8.082], [2.961, 1.144, 2.389], [2.12, 4.654, 10.161], [5.347, 8.058, 9.883], [4.828, 5.348, 9.458], [10.327, 2.566, 10.01], [7.03, 4.025, 2.226], [4.484, 4.373, 3.462], [9.704, 5.96, 4.671], [1.491, 0.734, 4.789], [9.68, 9.4, 10.082], [1.857, 5.917, 6.325], [5.392, 2.025, 8.332], [6.293, 1.718, 3.335], [6.823, 4.879, 7.868], [2.546, 8.891, 3.21], [2.773, 3.235, 4.786], [3.225, 1.559, 7.165], [9.385, 4.476, 7.014], [0.662, 6.737, 0.205], [4.861, 0.461, 10.38]]}}, "structure_relaxed_by_dft": {"cubic_cell_side_angstrom": 10.398, "positions_angstrom": {"Al": [[6.031, 9.516, 0.382], [1.966, 10.072, 2.09], [7.301, 2.174, 1.905], [5.217, 5.482, 7.548], [3.159, 8.371, 7.587], [8.4, 9.157, 8.862], [5.809, 8.45, 8.078], [4.044, 6.845, 10.064], [8.921, 0.98, 6.98], [4.553, 2.745, 6.982], [3.755, 1.481, 0.829], [9.323, 6.495, 3.007], [1.619, 3.018, 9.742], [0.086, 8.602, 6.965], [9.855, 3.135, 8.237], [3.992, 7.859, 2.593], [4.883, 8.545, 5.232], [7.699, 9.624, 5.552], [9.272, 4.332, 5.3], [4.04, 0.815, 8.709], [6.218, 10.133, 3.085], [0.944, 6.571, 4.974], [6.918, 2.364, 4.904], [2.0, 9.421, 4.821], [7.041, 6.853, 1.147], [6.931, 1.654, 9.143]], "Hf": [[1.651, 2.274, 6.194], [6.211, 5.453, 3.705], [0.526, 2.189, 3.078], [9.028, 3.9, 0.678], [4.22, 2.427, 3.581], [5.808, 4.272, 0.493], [8.996, 9.523, 1.829], [1.308, 5.679, 8.449], [1.146, 8.488, 9.802], [3.582, 5.337, 5.089], [1.591, 5.551, 1.555], [8.344, 5.857, 8.411]], "N": [[2.621, 7.19, 8.899], [4.672, 7.058, 4.097], [8.945, 9.567, 7.041], [7.267, 2.772, 0.132]], "O": [[5.58, 5.351, 5.646], [3.888, 4.355, 7.069], [3.2, 6.898, 1.283], [2.836, 1.787, 9.778], [7.627, 6.671, 2.858], [1.338, 3.561, 7.997], [7.491, 7.697, 8.425], [1.473, 3.445, 1.95], [8.262, 2.127, 8.109], [7.002, 10.213, 9.186], [10.198, 7.114, 7.943], [4.728, 7.193, 7.339], [1.944, 5.973, 3.652], [6.32, 8.854, 6.292], [9.794, 4.758, 9.344], [9.928, 5.207, 1.997], [9.99, 8.005, 2.508], [7.673, 3.926, 4.737], [7.814, 9.499, 3.761], [0.316, 0.258, 2.294], [3.213, 8.744, 5.857], [0.071, 3.125, 4.81], [2.279, 9.619, 0.484], [1.466, 9.25, 7.85], [7.192, 0.336, 1.569], [7.846, 1.063, 5.59], [5.037, 10.097, 4.359], [0.659, 8.305, 5.308], [9.1, 2.394, 2.264], [5.564, 6.019, 1.567], [0.049, 1.687, 7.176], [5.269, 2.466, 5.435], [4.602, 2.874, 1.444], [7.708, 5.587, 0.062], [7.583, 8.44, 0.763], [5.251, 9.034, 1.983], [4.348, 9.613, 8.082], [2.954, 1.146, 2.389], [2.11, 4.655, 10.163], [5.351, 8.06, 9.882], [4.814, 5.346, 9.453], [10.324, 2.558, 10.009], [7.032, 4.031, 2.217], [4.503, 4.377, 3.468], [9.704, 5.959, 4.666], [1.497, 0.732, 4.806], [9.681, 9.403, 10.079], [1.851, 5.903, 6.319], [5.396, 2.027, 8.339], [6.291, 1.727, 3.333], [6.812, 4.861, 7.896], [2.547, 8.895, 3.214], [2.77, 3.226, 4.767], [3.231, 1.561, 7.17], [9.387, 4.483, 7.021], [0.66, 6.734, 0.185], [4.866, 0.464, 10.386]]}}, "run_times": ["melt and quench on the learned potential PET-MAD-S 1.6 (with VASP's single points, to correct its pressure), 6 runs (99 to 104 atoms): 2,856 to 2,964 s each on 4 vCPUs (Intel Xeon).", "r²SCAN+rVV10 relaxation in VASP, 6 runs (99 to 104 atoms): 197 to 481 s each on 16 vCPUs (AMD EPYC, Intel Xeon).", "r²SCAN response to a field in VASP, 4 runs (99 to 104 atoms): 783 to 1,427 s each on 16 vCPUs (AMD EPYC, Intel Xeon).", "r²SCAN+rVV10 force constants in VASP, 4 runs (99 to 104 atoms): 563 to 988 s each on 16 vCPUs (AMD EPYC).", "r²SCAN+rVV10 elastic constants in VASP, 6 runs (99 to 104 atoms): 597 to 1,381 s each on 16 vCPUs (AMD EPYC, Intel Xeon).", "HSE06 levels in VASP, 4 runs (99 to 104 atoms): 125 to 254 s each on 16 vCPUs (AMD EPYC, Intel Xeon).", "r²SCAN optical spectrum in VASP, 4 runs (99 to 104 atoms): 522 to 630 s each on 16 vCPUs (AMD EPYC, Intel Xeon)."]}